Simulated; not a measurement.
{"formula": "C5H9O4PS", "space_group": "Pna2_1", "property": "effective masses", "method": {"name": "r²SCAN+rVV10 without spin–orbit coupling or phonons, as the bare bands' conductivity masses, averaged over each edge's carriers at 300 K", "program": "The DFT code and BoltzTraP2 26.3.1"}, "notes": ["A carrier's mass is the harmonic mean over directions.", "The distance to the next band is the least at one k-point, among the states within 0.1 eV of the edge.", "A density-of-states mass gives the effective density of states at 300 K, and can lie under the conductivity mass where a band isn't parabolic.", "Coordinates of k are in the reciprocal axes of the conventional cell.", "The remaining notes are on the crystal's structure and ground state.", "In a crystal of molecules, the gap in r²SCAN+rVV10 was typically 35 to 45% narrower than by G₀W₀ in our tests."], "values": {"electron_mass_mₑ": 3.2, "electron_masses_by_direction_mₑ": {"along c": 2.1, "along b": 3.4, "along a": 6.4}, "electron_density_of_states_mass_mₑ": 5.5, "effective_density_of_conduction_states_at_300_K_per_cm3": 3.2e+20, "conduction_bottom_at": "near k = (0, 0, 0.25)", "distance_to_the_next_conduction_band_eV": 0.0, "hole_mass_mₑ": 14, "hole_masses_by_direction_mₑ": {"along c": 6.2, "along a": 36, "along b": 48}, "hole_density_of_states_mass_mₑ": 12, "effective_density_of_valence_states_at_300_K_per_cm3": 1e+21, "valence_top_at": "Γ", "distance_to_the_next_valence_band_eV": 0.0}, "structure": {"cell": {"a": 11.239, "b": 9.426, "c": 7.029}, "sites": [["C", "4a", 0.0694, 0.1514, 0], ["C", "4a", 0.1139, 0.1807, 0.343], ["C", "4a", 0.1659, 0.1328, 0.1529], ["C", "4a", 0.2023, 0.9769, 0.1645], ["C", "4a", 0.2237, 0.7224, 0.6123], ["H", "4a", -0.0125, 0.1042, 0.056], ["H", "4a", 0.0383, 0.1154, 0.3849], ["H", "4a", 0.0531, 0.2645, 0.976], ["H", "4a", 0.0875, 0.2918, 0.3384], ["H", "4a", 0.1254, 0.9084, 0.1895], ["H", "4a", 0.1412, 0.1394, 0.7434], ["H", "4a", 0.1838, 0.6963, 0.475], ["H", "4a", 0.249, 0.9436, 0.0363], ["H", "4a", 0.244, 0.8352, 0.62], ["P", "4a", 0.1739, 0.5971, 0.927], ["O", "4a", 0.0964, 0.0791, 0.8288], ["O", "4a", 0.1318, 0.6951, 0.7568], ["O", "4a", 0.2044, 0.169, 0.4939], ["O", "4a", 0.2159, 0.455, 0.8251], ["S", "4a", 0.0622, 0.5715, 0.1281]], "relaxed_in": "r²SCAN+rVV10", "starting_structure": "a measured one from the Crystallography Open Database"}, "ground_state": {"method": "r²SCAN+rVV10", "program": "dft", "energy_above_hull_meV_per_atom": 205, "magnetic_order": "none"}, "notes_on_the_results": {"notes": ["The remaining notes are on the crystal's structure and ground state.", "Its volume ends 7% smaller than in the measured structure from which it began. The calculation leaves out thermal and zero-point expansion."], "on_the_method": {"known_error": "We have no test on crystals of molecules or on bands as narrow as its electrons' and holes', whose masses depend strongly on the functional, and whose real carriers often hop as small polarons."}}, "run_times": {"this_property": ["r²SCAN+rVV10 single point with band energies, 7 runs (80 atoms, 18 k-points): from 15 s (bands at 1 k-point) to 3.8 min (bands at 320 k-points) on 16 vCPUs, summing to 14 min.", "BoltzTraP2, band interpolation and Boltzmann transport (80 atoms, 16 bands, 465 irreducible k-points): 8 s on 4 vCPUs (Intel Xeon).", "Together these used 3.7 vCPU-hours."]}}